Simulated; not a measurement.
{"material": "amorphous SiO₂/largely crystalline HfO₂ with an oxide layer of 50% Ag and 50% Sr, at 10.9×10¹⁴ cations/cm²", "family": "thinner and thicker dipole layers between amorphous silica and largely crystalline hafnia", "design": {"dopant": "Ag", "codopant": "Sr", "share": 50, "cations": 12}, "added_cations_1e14_per_cm2": {"Ag": 5.44, "Sr": 5.44}, "method": "Learned potentials made this structure. NEP89 quenched the two films, and PET-MAD relaxed them, and then, with every mass set to 25 u, melted the middle of the stack at 5000 K, held it at 3200 K for 4.5 ps, cooled it to 1400 K in 9 ps and then to 100 K, and relaxed it. r²SCAN at 500 eV (PAW, Γ point, dipole correction) then relaxed it for up to 12 steps, towards 0.12 eV/Å. Atoms tagged 0 stayed where the potentials put them, and those tagged 2 moved as one body. The undoped stacks' and crystalline oxides' values were calculated beforehand in the DFT code, with the same PAW files. A threshold shift is the vacuum step of a blank, which is the same stack with a layer of HfO₂, less this stack's. The blank's layer has as many cations as this one. What HSE06 adds to the blank is taken from a blank with eight. No cell was tested for whether bonds still join the silica to the hafnia.", "check_against_measurements": "At this dose the method failed its check. With La, Al and Y, mean shifts from the blank were 0.37 V off, where predicting no shift gives 0.29, though the three came out in the measured order. From the stack with no layer, which wasn't the check's zero, they were 0.20 V off. The measured values were interpolated or scaled from other doses, and the other elements and quantities are unchecked at this one. No measured shift was compared for Ag. Measured with Sr alone, in other stacks: the most negative of five caps of unknown dose (Kirsch et al., Applied Physics Letters, 2008), whose shifts were 0.25 to 0.6 V in size (Sivasubramani et al., VLSI Symposium 2007).", "limits": "There is no silicon channel, gate metal or fixed charge, and the layer was put at the interface by hand. The potentials have no explicit long-range electrostatics. PET-MAD's energies favour large dipoles more than r²SCAN's do, so it probably exaggerates differences between layers. The slab's free faces can set its gap. The melt's height is fixed by an assumed volume for each oxide, which the added thickness mostly repeats.", "note": "This is one small glass. Its step scatters from glass to glass by 0.6 to 1.2 V, depending on the layer, so only the mean of many is a prediction. A state's shares are as the DFT code divides it among the atoms, and another division would give other shares.", "zero_of_the_shifts": "The blank only adds HfO₂ to HfO₂, which should shift nothing, yet its vacuum step lies 0.41 ± 0.05 V from that of the stack with no layer, for an unknown cause. So the zero of these shifts is unsure by about that much, and those from the blank were mostly more negative than the measured ones.", "threshold_shift_of_all_cells_V": {"mean": -1.502, "standard_error": 0.084, "cells": 121, "mean_from_the_stack_with_no_layer": -1.075}, "r2SCAN": {"vacuum_step_hafnia_less_silica_eV": -0.712, "slab_gap_eV": 2.607, "highest_filled_state_shares": {"Si": 0.0, "O": 0.42, "Hf": 0.01, "Sr": 0.01, "Ag": 0.55}, "lowest_empty_state_shares": {"Si": 0.0, "O": 0.42, "Hf": 0.06, "Sr": 0.06, "Ag": 0.45}, "threshold_shift_V": -1.516, "largest_force_left_eV_per_angstrom": 0.096, "dopants": {"Ag": {"effective_coordination_number": 2.11, "oxygen_bond_angstrom": 2.1, "share_of_its_oxygens_on_Si": 0.18, "share_of_its_oxygens_on_Hf": 0.73}, "Sr": {"effective_coordination_number": 5.7, "oxygen_bond_angstrom": 2.535, "share_of_its_oxygens_on_Si": 0.43, "share_of_its_oxygens_on_Hf": 0.63}}, "Si_O_Si_bridges": 44, "oxygens_on_one_Si": 8, "O_O_bonds": 0}, "structure_from_the_learned_potentials": {"cell_angstrom": [10.5, 10.5, 30.0], "elements": "Si O O O O O O Si O Si O O Si O Si Si O O O O O O O Si O Si Si Si O Si O O Si O Si O O O Si Si O O O O O O Si Si O O O O O O Si Si O O O O O Si Si O O O O Si O Si O Si O Hf Hf O Hf Hf Hf O O Hf Hf O O Hf Hf O Hf O O O O O O O Hf O Hf Hf O O O Hf O O O O O O Hf O O Hf O O O Hf O O O Hf O O O Hf O Hf O O O O O O O Hf Hf O Hf Hf O O O O O O Sr O Sr Ag Ag O Ag Sr Ag O Sr Sr O Sr O Ag O O Ag", "tags": "000101010101000101100110101010011100000101101001111000110010110010111110122221212221221211212122211112212211221111111222222112211121212112212111111111111111111111111", "positions_angstrom": [[4.192, 7.309, 6.304], [10.113, 2.678, 6.98], [5.676, 0.878, 5.182], [8.409, 2.409, 14.465], [7.445, 2.252, 6.687], [6.411, 6.172, 12.589], [2.158, 2.069, 6.458], [4.448, 9.091, 11.414], [2.629, 6.923, 6.076], [2.402, 3.791, 12.219], [1.363, 6.406, 8.404], [4.069, 7.724, 12.266], [7.486, 5.762, 8.638], [6.693, 7.176, 8.525], [5.198, 10.013, 6.001], [8.312, 0.318, 9.883], [8.448, 8.192, 6.437], [7.585, 5.308, 10.192], [1.009, 9.545, 12.039], [10.499, 6.681, 6.037], [5.989, 3.708, 5.314], [2.412, 7.003, 10.599], [9.365, 0.056, 11.107], [3.377, 1.341, 7.254], [10.13, 10.493, 13.918], [1.363, 6.176, 6.777], [9.942, 9.846, 12.446], [5.959, 2.256, 6.064], [5.246, 9.968, 12.483], [1.162, 3.162, 7.14], [6.44, 9.789, 7.022], [1.115, 1.082, 10.417], [1.166, 7.354, 9.679], [7.581, 10.18, 13.486], [8.837, 1.728, 7.285], [5.156, 6.067, 5.944], [8.263, 9.516, 8.84], [6.666, 4.734, 7.684], [5.213, 7.354, 9.142], [10.182, 6.957, 12.186], [4.788, 8.552, 5.398], [3.197, 9.962, 10.944], [4.754, 6.13, 10.097], [4.737, 2.256, 7.164], [6.986, 0.54, 10.843], [1.644, 3.34, 8.696], [6.424, 5.077, 6.09], [6.567, 0.397, 12.43], [6.162, 1.807, 13.113], [3.441, 5.132, 12.2], [9.314, 8.34, 12.563], [8.926, 6.031, 7.955], [8.643, 1.626, 8.892], [3.774, 10.405, 6.67], [3.704, 6.42, 11.309], [7.522, 5.329, 11.829], [4.245, 7.67, 7.902], [7.83, 5.786, 5.59], [5.278, 8.662, 10.108], [1.404, 4.589, 6.454], [1.195, 8.98, 9.442], [1.625, 10.047, 10.604], [8.938, 6.659, 6.444], [8.978, 0.225, 6.672], [2.76, 3.419, 13.773], [2.813, 1.052, 8.751], [10.377, 6.999, 10.576], [2.132, 2.176, 9.751], [2.969, 2.852, 10.963], [7.07, 3.022, 13.705], [7.606, 3.793, 12.382], [8.029, 9.513, 7.23], [8.582, 8.83, 16.408], [9.554, 1.499, 24.391], [4.306, 9.332, 23.29], [0.807, 7.893, 24.815], [6.055, 1.497, 24.392], [2.581, 7.0, 17.485], [9.554, 6.748, 24.39], [8.198, 0.985, 19.548], [2.556, 8.216, 22.998], [7.804, 9.335, 23.294], [2.555, 6.745, 24.387], [7.692, 3.881, 21.201], [0.802, 5.452, 24.757], [0.805, 4.082, 23.289], [9.449, 7.774, 20.534], [7.8, 5.455, 24.764], [2.524, 2.429, 20.764], [4.304, 8.51, 21.152], [7.806, 2.647, 24.818], [3.717, 7.486, 15.83], [6.055, 2.968, 23.002], [0.84, 1.288, 20.08], [7.806, 7.896, 24.818], [4.304, 7.893, 24.816], [7.803, 4.085, 23.292], [2.869, 6.192, 19.63], [8.594, 0.538, 15.16], [9.761, 0.344, 20.647], [9.705, 9.396, 19.132], [2.555, 2.965, 22.997], [4.303, 2.644, 24.816], [8.011, 10.073, 18.02], [7.8, 0.206, 24.766], [9.543, 0.246, 22.807], [2.461, 3.603, 19.086], [9.575, 0.774, 16.904], [0.807, 2.644, 24.815], [2.55, 0.241, 22.805], [0.881, 4.893, 19.531], [7.95, 9.226, 21.176], [6.502, 8.905, 18.847], [4.323, 4.747, 19.22], [1.046, 8.165, 16.536], [4.184, 3.772, 21.095], [3.879, 5.349, 17.341], [0.805, 9.332, 23.29], [9.554, 8.22, 23.002], [6.05, 0.244, 22.806], [0.802, 0.202, 24.759], [4.305, 4.082, 23.289], [2.552, 5.491, 22.805], [9.492, 4.352, 19.064], [0.828, 6.763, 13.262], [6.055, 6.745, 24.391], [6.049, 5.494, 22.804], [6.216, 7.917, 20.677], [0.667, 9.157, 21.183], [7.826, 6.691, 21.058], [4.305, 0.202, 24.762], [9.12, 6.132, 15.532], [6.056, 8.218, 23.003], [3.894, 1.226, 20.104], [9.542, 5.495, 22.805], [7.676, 5.072, 19.731], [9.808, 7.185, 16.957], [9.554, 2.969, 23.002], [2.555, 1.496, 24.389], [2.379, 7.849, 20.704], [4.304, 5.451, 24.76], [8.877, 6.888, 18.769], [5.726, 6.25, 19.689], [0.969, 3.848, 21.214], [0.866, 4.046, 12.039], [2.886, 0.033, 15.955], [1.3, 10.462, 17.776], [0.912, 5.87, 17.642], [7.628, 7.572, 14.181], [5.331, 8.097, 17.119], [9.395, 2.631, 17.915], [6.975, 0.503, 16.496], [6.453, 3.631, 16.821], [6.143, 1.991, 20.722], [2.808, 1.696, 14.826], [6.256, 3.923, 14.746], [2.087, 8.712, 14.363], [4.269, 5.242, 14.65], [0.617, 6.654, 20.59], [10.268, 4.436, 14.068], [6.194, 3.834, 18.876], [4.46, 10.084, 18.938], [2.534, 8.593, 18.859], [8.979, 5.871, 12.437], [4.907, 0.299, 16.237]]}, "structure_after_r2SCAN": {"cell_angstrom": [10.5, 10.5, 30.0], "elements": "Si O O O O O O Si O Si O O Si O Si Si O O O O O O O Si O Si Si Si O Si O O Si O Si O O O Si Si O O O O O O Si Si O O O O O O Si Si O O O O O Si Si O O O O Si O Si O Si O Hf Hf O Hf Hf Hf O O Hf Hf O O Hf Hf O Hf O O O O O O O Hf O Hf Hf O O O Hf O O O O O O Hf O O Hf O O O Hf O O O Hf O O O Hf O Hf O O O O O O O Hf Hf O Hf Hf O O O O O O Sr O Sr Ag Ag O Ag Sr Ag O Sr Sr O Sr O Ag O O Ag", "tags": "000101010101000101100110101010011100000101101001111000110010110010111110122221212221221211212122211112212211221111111222222112211121212112212111111111111111111111111", "positions_angstrom": [[4.192, 7.309, 6.304], [10.113, 2.678, 6.98], [5.676, 0.878, 5.182], [8.386, 2.325, 14.3], [7.445, 2.252, 6.687], [6.284, 6.015, 12.455], [2.158, 2.069, 6.458], [4.379, 9.059, 11.385], [2.629, 6.923, 6.076], [2.255, 3.8, 12.098], [1.363, 6.406, 8.404], [4.037, 7.684, 12.233], [7.486, 5.762, 8.638], [6.693, 7.176, 8.525], [5.198, 10.013, 6.001], [8.27, 0.327, 9.85], [8.448, 8.192, 6.437], [7.566, 5.234, 10.134], [0.909, 9.451, 11.907], [10.499, 6.681, 6.037], [5.989, 3.708, 5.314], [2.366, 7.042, 10.598], [9.3, 0.074, 11.075], [3.377, 1.341, 7.254], [10.122, 10.406, 13.817], [1.363, 6.176, 6.777], [9.857, 9.773, 12.359], [5.959, 2.256, 6.064], [5.186, 9.931, 12.445], [1.162, 3.162, 7.14], [6.44, 9.789, 7.022], [1.055, 1.05, 10.351], [1.125, 7.355, 9.656], [7.58, 10.109, 13.27], [8.837, 1.728, 7.285], [5.156, 6.067, 5.944], [8.263, 9.516, 8.84], [6.666, 4.734, 7.684], [5.213, 7.354, 9.142], [10.083, 6.885, 12.1], [4.788, 8.552, 5.398], [3.128, 9.932, 10.92], [4.701, 6.118, 10.048], [4.737, 2.256, 7.164], [6.899, 0.53, 10.732], [1.644, 3.34, 8.696], [6.424, 5.077, 6.09], [6.502, 0.353, 12.311], [6.1, 1.74, 13.022], [3.354, 5.081, 12.104], [9.228, 8.273, 12.464], [8.926, 6.031, 7.955], [8.643, 1.626, 8.892], [3.774, 10.405, 6.67], [3.655, 6.393, 11.263], [7.46, 5.22, 11.748], [4.245, 7.67, 7.902], [7.83, 5.786, 5.59], [5.255, 8.657, 10.103], [1.404, 4.589, 6.454], [1.16, 8.968, 9.344], [1.565, 10.018, 10.525], [8.938, 6.659, 6.444], [8.978, 0.225, 6.672], [2.412, 3.456, 13.698], [2.813, 1.052, 8.751], [10.31, 6.981, 10.496], [2.091, 2.153, 9.737], [2.924, 2.777, 10.973], [7.055, 2.942, 13.552], [7.59, 3.671, 12.215], [8.029, 9.513, 7.23], [8.407, 8.708, 16.057], [9.31, 1.208, 23.967], [4.062, 9.042, 22.866], [0.564, 7.603, 24.391], [5.811, 1.207, 23.968], [2.362, 6.79, 17.133], [9.31, 6.458, 23.966], [7.969, 0.737, 19.205], [2.312, 7.925, 22.574], [7.56, 9.045, 22.869], [2.312, 6.454, 23.963], [7.462, 3.58, 20.778], [0.558, 5.162, 24.333], [0.561, 3.791, 22.865], [9.206, 7.492, 20.148], [7.556, 5.164, 24.34], [2.27, 2.185, 20.353], [4.073, 8.244, 20.744], [7.562, 2.357, 24.393], [3.542, 7.297, 15.525], [5.812, 2.677, 22.578], [0.596, 1.039, 19.709], [7.562, 7.606, 24.394], [4.061, 7.603, 24.392], [7.56, 3.794, 22.868], [2.629, 5.927, 19.234], [8.534, 0.437, 14.977], [9.538, 0.069, 20.263], [9.483, 9.133, 18.751], [2.311, 2.675, 22.572], [4.059, 2.354, 24.392], [7.792, 9.832, 17.715], [7.556, -0.085, 24.342], [9.299, -0.045, 22.382], [2.21, 3.343, 18.659], [9.491, 0.564, 16.706], [0.564, 2.353, 24.391], [2.307, -0.05, 22.381], [0.657, 4.651, 19.114], [7.699, 8.935, 20.754], [6.291, 8.622, 18.457], [4.073, 4.479, 18.806], [0.885, 8.01, 16.225], [3.937, 3.49, 20.68], [3.627, 5.093, 16.955], [0.562, 9.041, 22.865], [9.31, 7.929, 22.578], [5.806, -0.046, 22.382], [0.558, -0.088, 24.335], [4.061, 3.792, 22.865], [2.308, 5.2, 22.38], [9.247, 4.165, 18.661], [0.734, 6.669, 13.161], [5.812, 6.455, 23.967], [5.805, 5.204, 22.38], [5.979, 7.622, 20.288], [0.432, 8.881, 20.775], [7.581, 6.395, 20.662], [4.062, -0.088, 24.337], [8.899, 6.008, 15.229], [5.812, 7.928, 22.578], [3.576, 0.961, 19.608], [9.299, 5.204, 22.381], [7.412, 4.801, 19.343], [9.621, 7.043, 16.63], [9.311, 2.679, 22.578], [2.311, 1.205, 23.965], [2.141, 7.577, 20.324], [4.061, 5.161, 24.336], [8.622, 6.669, 18.377], [5.477, 5.988, 19.258], [0.716, 3.585, 20.782], [0.753, 4.087, 11.763], [2.791, -0.075, 15.657], [1.212, 10.282, 17.484], [0.683, 5.654, 17.225], [7.42, 7.518, 13.97], [5.139, 7.897, 16.75], [9.232, 2.431, 17.59], [6.864, 0.428, 16.229], [6.352, 3.264, 16.54], [5.876, 1.715, 20.308], [2.613, 1.666, 14.649], [6.24, 3.876, 14.548], [2.012, 8.623, 14.121], [4.18, 5.068, 14.516], [0.38, 6.392, 20.174], [10.26, 4.35, 13.934], [5.92, 3.531, 18.543], [4.352, 9.85, 18.559], [2.337, 8.354, 18.514], [8.878, 5.815, 12.348], [4.809, 0.211, 15.912]]}, "run_times": ["melt and quench of 2 cells with the learned potential PET-MAD, 64 runs (165 atoms): 2,866 to 7,043 s each on 4 vCPUs (AMD EPYC, Intel Xeon).", "r²SCAN relaxation, 124 runs (165 atoms): 115 to 1,288 s each on 16 vCPUs (AMD EPYC, Intel Xeon).", "HSE06 single point, 4 runs (165 atoms): 513 to 999 s each on 16 vCPUs (AMD EPYC, Intel Xeon)."]}